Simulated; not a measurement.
{"subject": "Diffusion of one Sb adatom on bare GaN(10-10)", "series": ["Adatoms on bare GaN(10-10), in which the adatom changes", "Sb adatoms on bare faces of compounds and semiconductors, in which the substrate changes"], "substrate": "The cell has Ga₄₈N₄₈ and one adatom, in 10.85 × 10.35 Å at 118°, and is 24.6 Å high. The slab was cut from the bulk crystal, with 4 bilayers and a bare, relaxed back. The lowest 2 are held. Its lattice constants are r²SCAN+rVV10's. The clean slab was relaxed in each semilocal method, also from one random shake, which found nothing lower by over 0.02 eV.", "method": {"r²SCAN+rVV10": "Plane-wave PAW in the DFT code, with a cutoff of 510 eV (the middle of a smooth one), 2 × 2 k-points centred on Γ, Gaussian smearing of 0.01 eV extrapolated to zero, and a dipole correction. Spin is collinear, with a free moment. Each site and saddle is converged to 0.03 eV/Å on DFT's own forces, and each saddle's DFT curvature along its path is negative or nearly zero, unless a doubt says otherwise. Forces had an SCF tolerance of 1e-6 eV an atom, which is looser than the default. Each energy had the default, and the program's search for lower electronic states.", "rev-vdW-DF2": "Converged in the same way in the same cell, with a cutoff of 510 eV. r²SCAN+rVV10's points didn't give its barriers, so it had a search of its own, from those paths.", "PBEsol": "Converged in the same way in the same cell, with a cutoff of 510 eV. r²SCAN+rVV10's points didn't give its barriers, so it had a search of its own, from those paths.", "HSE06+D3(BJ)": "Single points on r²SCAN+rVV10's structures, at 510 eV, with the search for lower electronic states. D3 has its published weights, under which its coefficients can jump along a path, so the barriers are HSE06's without it. Only each route's highest saddle was repeated.", "search": "The learned potential PET-MAD-S v1.6.0 and then PET-OMat-S v1.0.0, corrected to this case's 155 r²SCAN+rVV10 points, proposed the structures. From 18 unlike places it found 3 sites and traced 6 paths between sites. Exchange with the surface's atoms isn't covered. Every energy here is DFT's, but which sites a saddle joins, and the stability of each point in other directions, rest on that corrected potential. Further rounds let routes stop at minima beneath the surface that lie above the lowest site, but DFT converged no lower route, so the sites and routes are the earlier rounds'.", "left_out": "The energies have no zero-point or thermal part, and no spin–orbit coupling. The cell is neutral, and the surface has no defects but those named."}, "known_errors": ["Against 87 measured barriers on flat faces, mostly of metals, r²SCAN+rVV10's median error is 26% (0.08 eV), more often too high than too low, which misses our mark of 20%. Between cases that share an adatom or a substrate and differ by over 0.1 eV, it has the right order in 169 of 186 pairs, with a mean error of 47% of the mean difference. The measurements have errors too, and those of different laboratories sometimes differ severalfold. Only 9 of them aren't on metals (Ge(001), Si(001), TiO2(110), graphene), and there the median error is 31% (0.09 eV), or 26% in PBEsol.", "Against 26 measured adsorption energies of metal atoms, nearly all on metals, r²SCAN+rVV10's median error is 26% (0.53 eV; always guessing the measured median gives 15%), and it binds too strongly in 21. That misses our mark of 10%.", "A harder search from other starts, begun on another potential, was made for 19 random cases of this sort (4 slower ones, on the less symmetric faces above all, had not ended, and may do worse). It changed 1 of 18 barriers by over 0.03 eV (+0.12 eV), and 3 more had a value in only one of the searches. Rearranged structures are only met by chance, and it met one over 0.1 eV below the usual search's lowest in 4 of those cases. In one its lowest site was 0.1 eV (3%) lower.", "Thicker or wider slabs of this sort weren't tried with an adatom."], "meanings": "An adsorption energy is from the clean slab and the free atom, and is negative where the atom binds. A barrier for hopping is the highest saddle on the lowest route that was found from the adatom's lowest site to a copy of it, less that site's energy. A structure counts as rearranged, and not as a site, if an atom of the slab has left its place, or if the adatom lies over 2 Å below where it would touch the slab from above (by covalent radii).", "doubts": ["Some of these results are doubtful; see the notes after them."], "energies_eV": {"barrier for hopping, in the easiest direction": {"r²SCAN+rVV10": 0.912, "rev-vdW-DF2": 0.799, "PBEsol": 0.737, "HSE06": 0.997}, "barrier for hopping, in any other direction": {"r²SCAN+rVV10": 1.618, "rev-vdW-DF2": 1.586, "PBEsol": 1.593, "HSE06": 1.817}, "adsorption energy": {"r²SCAN+rVV10": -2.364, "rev-vdW-DF2": -2.444, "PBEsol": -2.424, "HSE06+D3(BJ)": -2.511}}, "agreement_between_methods": ["The barrier for hopping spans 0.260 eV among these 4 methods, or 30% of their mean size.", "The adsorption energy spans 0.147 eV among these 4 methods, or 6% of their mean size.", "They agree on the sign of each energy that more than one of them gives."], "rates_per_second": {"about": "At 25, 100, 250 and 400 °C, for crossing one copy of that saddle from the site that its barrier counts from, by transition-state theory with no tunnelling or recrossing. Every method takes r²SCAN+rVV10's prefactors, which treat the adatom alone, on a held slab, as a quantum harmonic oscillator. The prefactors haven't been checked against measurements, and an error of 0.1 eV in a barrier changes a rate 49-fold at 25 °C and 5.6-fold at 400 °C.", "hopping, in the easiest direction": {"prefactor": "2.6e12, 2.6e12, 2.6e12, 2.6e12 (from vibrations of 1.7, 3.3 and 4.9 THz at the site, and 2.4 and 4.4 THz across the saddle)", "r²SCAN+rVV10": "9.9e-4, 1.2e0, 4.2e3, 3.8e5", "rev-vdW-DF2": "8.1e-2, 4.2e1, 5.1e4, 2.7e6", "PBEsol": "9.0e-1, 2.9e2, 2.0e5, 7.8e6", "HSE06": "3.6e-5, 8.8e-2, 6.4e2, 8.8e4", "fastest_over_slowest": "2.5e4, 3.2e3, 3.2e2, 88"}, "hopping, in any other direction": {"prefactor": "2.6e12, 2.6e12, 2.6e12, 2.6e12 (assumed to be that for hopping in the easiest direction, so these rates may be tenfold off or more)", "r²SCAN+rVV10": "1.2e-15, 3.6e-10, 6.6e-4, 2.0e0", "rev-vdW-DF2": "4.0e-15, 9.8e-10, 1.3e-3, 3.4e0", "PBEsol": "3.1e-15, 7.8e-10, 1.2e-3, 3.0e0", "HSE06": "5.0e-19, 7.4e-13, 8.0e-6, 6.4e-2", "fastest_over_slowest": "8.0e3, 1.3e3, 1.7e2, 54"}}, "routes_in_r²SCAN+rVV10": {"barrier for hopping, in the easiest direction": "The route runs along [1-210]. On the corrected potential the route has 1 move, of 3.2 Å, and advances by (2.8, 1.5) Å.", "barrier for hopping, in any other direction": "The route runs across [1-210]. On the corrected potential the route has 2 moves, of 1.6 and 3.6 Å, and advances by (2.5, -4.5) Å."}, "sites_and_saddles_in_r²SCAN+rVV10": {"lowest site": {"nearest_neighbours_A": "1 N at 2.17, 1 Ga at 2.72", "height_over_the_clean_slab's_outermost_atom_A": 1.9, "most_displaced_atom_of_the_slab": "Ga, by 0.42 Å", "adatom's_Bader_charge_e": 0.32, "adatom's_Hirshfeld_moment_muB": 0.82, "cell's_moment_muB": 1.0, "highest_filled_and_lowest_empty_level_at_the_sampled_k_points_from_the_vacuum_eV": {"r²SCAN+rVV10": [-5.21, -3.83], "HSE06+D3(BJ)": [-5.52, -3.41]}, "atoms_around_the_adatom_A": "Sb 0.00 0.00 0.00; N 0.53 -0.98 -1.86; Ga -0.99 1.83 -1.75; Ga 1.68 0.35 -2.78; Ga -1.21 -1.22 -2.78; N 0.72 2.00 -2.81; N -2.07 0.49 -2.81; Ga 1.42 -2.62 -2.12; N 3.34 0.49 -1.90; N -2.23 -2.53 -1.90"}, "saddle of the hop in the easiest direction": {"energy_over_the_lowest_site_eV": 0.912, "nearest_neighbours_A": "2 N at 2.39, 2 Ga at 2.75, 1 Ga at 3.04", "height_over_the_clean_slab's_outermost_atom_A": 1.78, "most_displaced_atom_of_the_slab": "Ga, by 0.29 Å", "adatom's_Bader_charge_e": 0.46, "adatom's_Hirshfeld_moment_muB": 0.21, "cell's_moment_muB": 1.0, "highest_filled_and_lowest_empty_level_at_the_sampled_k_points_from_the_vacuum_eV": {"r²SCAN+rVV10": [-4.43, -3.8], "HSE06+D3(BJ)": [-4.5, -3.4]}, "adatom's_rough_share_of_the_motion_along_the_path": 0.85, "atoms_around_the_adatom_A": "Sb 0.00 0.00 0.00; N -1.53 -0.27 -1.81; N 1.06 1.13 -1.81; Ga 2.02 -0.54 -1.79; Ga -0.64 -1.99 -1.79; Ga -0.55 1.01 -2.81; N 1.02 -1.87 -2.77; N -1.47 2.71 -2.71; Ga -3.30 -0.52 -2.54; Ga 2.24 2.48 -2.54"}, "saddle of the hop in another direction": {"energy_over_the_lowest_site_eV": 1.618, "nearest_neighbours_A": "1 Ga at 2.81, 1 Ga at 2.84", "height_over_the_clean_slab's_outermost_atom_A": 2.23, "most_displaced_atom_of_the_slab": "Ga, by 0.21 Å", "adatom's_Bader_charge_e": 0.01, "adatom's_Hirshfeld_moment_muB": 1.8, "cell's_moment_muB": 3.0, "highest_filled_and_lowest_empty_level_at_the_sampled_k_points_from_the_vacuum_eV": {"r²SCAN+rVV10": [-5.42, -4.84], "HSE06+D3(BJ)": [-5.73, -4.54]}, "adatom's_rough_share_of_the_motion_along_the_path": 0.45, "atoms_around_the_adatom_A": "Sb 0.00 0.00 0.00; Ga -1.60 -0.29 -2.30; Ga 1.14 1.20 -2.31; N 0.12 -0.19 -3.19; N -2.50 1.31 -2.35; N 0.29 2.83 -2.33; Ga 1.04 -1.89 -3.06; N -0.05 -3.20 -2.24; N 2.73 -1.69 -2.24"}}, "in_the_other_searches": {"rev-vdW-DF2": {"lowest site": {"nearest_neighbours_A": "1 N at 2.18, 1 Ga at 2.73", "size_of_the_adatom's_moment_muB": 0.8}, "saddle of the easiest hop": {"nearest_neighbours_A": "1 N at 2.39, 1 N at 2.40, 2 Ga at 2.78, 1 Ga at 3.07", "size_of_the_adatom's_moment_muB": 0.25}}, "PBEsol": {"lowest site": {"nearest_neighbours_A": "1 N at 2.16, 1 Ga at 2.70", "size_of_the_adatom's_moment_muB": 0.8}, "saddle of the easiest hop": {"nearest_neighbours_A": "2 N at 2.37, 2 Ga at 2.75, 1 Ga at 3.04", "size_of_the_adatom's_moment_muB": 0.26}}}, "clean_surface": {"band_edges_on_a_Γ_centred_2x2_mesh_from_the_vacuum_eV": {"r²SCAN+rVV10": [-5.87, -3.9], "HSE06+D3(BJ)": [-6.27, -3.46]}, "the_same_at_the_k_points_of_the_adatom's_runs,_which_can_miss_the_edges": {"r²SCAN+rVV10": [-5.87, -3.91], "HSE06+D3(BJ)": [-6.27, -3.46]}}, "free_atom": {"moment_muB": {"r²SCAN+rVV10": 3.0, "rev-vdW-DF2": 3.0, "PBEsol": 3.0, "HSE06+D3(BJ)": 3.0}}, "notes_on_the_results": {"doubts": ["The search in r²SCAN+rVV10 ended with a site or path that DFT hadn't converged and that might change a barrier.", "In r²SCAN+rVV10 the routes are those of an earlier round of the search. The last round's corrected potential lost one of them, or put its site or top at a point that DFT hadn't converged, within 0.1 eV.", "In r²SCAN+rVV10 and HSE06+D3(BJ) the spin differs between a site and its saddle. The barrier assumes that it changes freely, and a crossing of the two states elsewhere on the path could lie higher."]}, "run_times": ["r²SCAN+rVV10 relaxation of a clean slab (96 atoms): 100 s on 16 vCPUs (AMD EPYC).", "search for sites and paths on the learned potential PET-MAD-S v1.6.0 (97 atoms): 395 s on 8 vCPUs (AMD EPYC).", "r²SCAN+rVV10 single points that steer the search in the DFT code, 11 runs (97 atoms): 99 to 365 s each on 16 vCPUs (AMD EPYC, AMD EPYC 9755, Intel Xeon).", "search for sites and paths on the learned potential PET-OMat-S v1.0.0, corrected to the DFT points so far, 24 runs (97 atoms): 155 to 2,075 s each on 8 vCPUs (AMD EPYC, Intel Xeon).", "r²SCAN+rVV10 points that settle a minimum, and its search for lower states, in the DFT code, 3 runs (97 atoms): 216 to 1,010 s each on 16 vCPUs (AMD EPYC, Intel Xeon).", "r²SCAN+rVV10 points that settle a saddle, and its search for lower states, in the DFT code, 13 runs (97 atoms): 315 to 3,171 s each on 16 vCPUs (AMD EPYC, Intel Xeon).", "r²SCAN+rVV10 single point of a clean slab, with the search for lower states, in the DFT code (96 atoms): 75 s on 16 vCPUs (AMD EPYC).", "r²SCAN+rVV10 states of a free atom in the DFT code (1 atoms): 122 s on 8 vCPUs (AMD EPYC).", "r²SCAN+rVV10 single point of a clean slab, for its band edges, in the DFT code (96 atoms): 11 s on one H200.", "r²SCAN+rVV10 single points for the adatom's vibrations in the DFT code, 2 runs (97 atoms): 184 to 277 s each on 16 vCPUs (AMD EPYC).", "rev-vdW-DF2 relaxation of a clean slab, 2 runs (96 atoms): 28 to 140 s each on 16 vCPUs (AMD EPYC).", "rev-vdW-DF2 single point of a clean slab, with the search for lower states, in the DFT code (96 atoms): 91 s on 16 vCPUs (AMD EPYC).", "rev-vdW-DF2 states of a free atom in the DFT code (1 atoms): 109 s on 8 vCPUs (Intel Xeon).", "rev-vdW-DF2 points that settle a minimum, and its search for lower states, in the DFT code (97 atoms): 382 s on 16 vCPUs (Intel Xeon).", "rev-vdW-DF2 points that settle a saddle, and its search for lower states, in the DFT code, 4 runs (97 atoms): 292 to 3,646 s each on 16 vCPUs (AMD EPYC, Intel Xeon).", "rev-vdW-DF2 single points that steer the search in the DFT code, 8 runs (97 atoms): 95 to 438 s each on 16 vCPUs (AMD EPYC, Intel Xeon, Intel Xeon 6975P-C).", "PBEsol relaxation of a clean slab, 2 runs (96 atoms): 22 to 100 s each on 16 vCPUs (AMD EPYC).", "PBEsol single point of a clean slab, with the search for lower states, in the DFT code (96 atoms): 62 s on 16 vCPUs (AMD EPYC).", "PBEsol states of a free atom in the DFT code (1 atoms): 46 s on 8 vCPUs (Intel Xeon).", "PBEsol points that settle a minimum, and its search for lower states, in the DFT code (97 atoms): 134 s on 16 vCPUs (AMD EPYC).", "PBEsol points that settle a saddle, and its search for lower states, in the DFT code, 5 runs (97 atoms): 196 to 1,493 s each on 16 vCPUs (AMD EPYC, Intel Xeon).", "PBEsol single points that steer the search in the DFT code, 7 runs (97 atoms): 43 to 213 s each on 16 vCPUs (AMD EPYC, Intel Xeon, Intel Xeon 6975P-C).", "HSE06+D3(BJ) single point of a clean slab, with the search for lower states, in the DFT code (96 atoms): 38 s on one H200.", "HSE06+D3(BJ) states of a free atom in the DFT code (1 atoms): 38 s on 8 vCPUs (Intel Xeon).", "HSE06+D3(BJ) single point of a clean slab, for its band edges, in the DFT code (96 atoms): 11 s on one H200.", "HSE06+D3(BJ) single points, with the search for lower states, in the DFT code (97 atoms): 3,849 s on 32 vCPUs (AMD EPYC)."]}